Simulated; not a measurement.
{"formula": "K3CePa3Se8", "space_group": "R-3m", "property": "relaxed structure and formation energy", "method": {"name": "r²SCAN+rVV10", "program": "dft", "known_error": "On compounds of Pa to Cm in our tests, with or without rVV10, it missed over 50 measured formation enthalpies by 0.07 to 0.08 eV per atom and 147 volumes by 2.2% on average. Its competing phases and elements may have used any of our builds. Put on one zero, their energies agreed within 0.13 meV per atom in nine of ten, but about one magnetic run in fifty ended in another state."}, "notes": ["A learned potential took the relaxation's first steps, and DFT finished it. No distortion of lower symmetry was looked for, except any that an order of spins or orbitals brings, so the crystal may be unstable against one.", "The values with spin–orbit coupling rest on a further run, with no atom moved and the spins started along c. All the others leave it out. With Pa to Cm we haven't tested the coupling's effect on the formation energy against measurement, and it can differ much between functionals and between programs.", "The hull is built from a list of measured and predicted phases of these elements, in the same method. Most of those were relaxed by a learned potential and then loosely by DFT, which in a few left the potential's cell as it was.", "In our tests the cohesive energies of Th to Cm missed by up to 1 eV per atom.", "The states at the Fermi level are averaged over about 0.1 eV.", "A label such as Se1 counts that element's sites, in the structure's order.", "The formation energy is relative to bcc K, fcc Ce, tetragonal Pa and trigonal Se.", "Our list of phases has no other structure of this formula, so none was compared.", "Few compounds of Pa have been made, so a missing competing phase is likelier than usual.", "r²SCAN leaves the 4f electron of trivalent Ce at the Fermi level, which can make an insulator a metal. A partly filled 4f shell has several states in r²SCAN, and a calculation can end in one that is up to 0.1 eV per atom above the lowest.", "A partly filled 5f shell has several states in r²SCAN, and a calculation can end in one that is up to 0.1 eV per atom above the lowest, with another gap and another ranking of the magnetic orders.", "The moments on protactinium are the spins alone, without the orbital moment, which opposes the spin and is usually as large or larger. The real moments on protactinium, and their order, may be quite different, or they may vanish.", "Protactinium has no stable isotope, so this crystal is radioactive.", "r²SCAN puts the filled 5f levels of protactinium too high and the empty ones too low, which can close a gap, and then makes its magnetic order unreliable.", "r²SCAN+rVV10 can give a metal moments that are too large, or that the real one lacks, and can choose the wrong order.", "The moment on Ce is the spin alone, without the orbital moment, which opposes the spin and is usually larger."], "values": {"formation_energy_eV_per_atom": -1.671, "energy_above_hull_meV_per_atom": 63, "cohesive_energy_eV_per_atom": 4.96, "band_gap_eV": 0.0, "states_at_fermi_level_per_eV_per_atom": 0.47, "unenhanced_sommerfeld_coefficient_mJ_per_K2_per_mol_of_atoms": 1.1, "density_g_per_cm3": 5.57, "volume_Å3_per_atom": 31.44, "magnetic_order": "ferromagnetic", "kind_of_order_is_decided_in_this_method": true, "net_moment_μB_per_formula_unit": 6.0, "formation_energy_with_spin_orbit_eV_per_atom": -1.665, "band_gap_with_spin_orbit_eV": 0.0, "states_at_fermi_level_with_spin_orbit_per_eV_per_atom": 0.61, "dimensions_of_bonding": 3, "is_polar": false, "nearest_neighbours_Å": {"Pa–Se": 2.9, "Ce–Se": 2.97, "K–Se": 3.27}, "neighbours": {"K": "6 Se (2 at 3.27 and 4 at 3.31 Å) [KSe₆ octahedron, angles 80 to 100°]", "Ce": "6 Se at 2.97 Å [CeSe₆ octahedron]", "Pa": "6 Se (4 at 2.90 and 2 at 2.94 Å) [PaSe₆ octahedron]", "Se1": "3 Pa at 2.94 Å and 3 K at 3.27 Å", "Se2": "2 Pa at 2.90 Å, 1 Ce at 2.97 Å and 2 K at 3.31 Å"}, "lowest_mixture_of_other_formulas": [{"formula": "K2PaSe3", "space_group": "C2/m", "share_of_atoms": 0.4, "formation_energy_eV_per_atom": -1.662, "structure_is_from": "Alexandria"}, {"formula": "Pa2Se3", "space_group": "Pnma", "share_of_atoms": 0.333, "formation_energy_eV_per_atom": -1.588, "structure_is_by_analogy": true}, {"formula": "KCeSe2", "space_group": "R-3m", "share_of_atoms": 0.267, "formation_energy_eV_per_atom": -2.028, "structure_is_by_analogy": true}], "energy_above_that_mixture_meV_per_atom": 63}, "structure": {"cell": {"a": 8.426, "c": 23.007}, "sites": [["K", "9d", 0.5, 0, 0.5], ["Ce", "3a", 0, 0, 0], ["Pa", "9e", 0.5, 0, 0], ["Se", "6c", 0, 0, 0.2618], ["Se", "18h", 0.1628, 0.8372, 0.596]], "relaxed_in": "r²SCAN+rVV10", "before_relaxation": {"source": "a calculated one from the Alexandria database", "space_group": "R-3m", "cell": {"a": 8.371, "c": 23.678}, "sites": [["K", "9d", 0.5, 0, 0.5], ["Ce", "3a", 0, 0, 0], ["Pa", "9e", 0.5, 0, 0], ["Se", "6c", 0, 0, 0.2633], ["Se", "18h", 0.162, 0.838, 0.5973]]}}, "notes_on_the_results": {"notes": ["Through its 6 Se, Ce shares edges with 6 Pa. Through its 6 Se, Pa shares edges with 2 Ce and 4 Pa. That count leaves out K."]}, "run_times": {"relaxation_and_ground_state": ["The learned potential PET-MAD, first guess at the structure, which DFT may not use (15 atoms): 8 s on 4 vCPUs (AMD EPYC).", "r²SCAN+rVV10 single point (15 atoms, 25 k-points, spin-polarised): 4.1 min on 4 vCPUs (Intel Xeon).", "r²SCAN+rVV10 single point, 11 runs (spin-polarised): from 1.8 min (15 atoms, 108 k-points, light settings) to 37 min (30 atoms, 49 k-points, light settings) on 16 vCPUs, summing to 93 min.", "r²SCAN+rVV10 single point (30 atoms, 108 k-points, spin-polarised): 41 min on 32 vCPUs (Intel Xeon).", "r²SCAN+rVV10 relaxation, 2 runs (spin-polarised): 5.0 min (15 atoms, 108 k-points, 6 steps) and 9.7 min (30 atoms, 49 k-points, 4 steps) on 16 vCPUs (Intel Xeon).", "r²SCAN+rVV10 relaxation, 3 runs (30 atoms, spin-polarised): from 35 min (49 k-points, 4 steps) to 83 min (108 k-points, 4 steps) on 32 vCPUs (Intel Xeon), summing to 2.8 h.", "r²SCAN+rVV10 single point (15 atoms, 108 k-points, light settings): 41 s on 4 vCPUs (Intel Xeon).", "r²SCAN+rVV10 single point with band energies, 2 runs (15 atoms, 6×6×6 k-mesh, spin-polarised): 8.5 min (bands at 18 k-points) and 19 min (bands at 65 k-points) on 16 vCPUs (Intel Xeon).", "r²SCAN+rVV10 single point with density of states (15 atoms, 50 k-points, 400-point k-mesh for the density of states, spin-polarised): 53 s on 16 vCPUs (AMD EPYC).", "r²SCAN+rVV10+SOC single point with density of states (15 atoms, 50 k-points, 400-point k-mesh for the density of states): 29 min on 16 vCPUs (Intel Xeon).", "Together these used 155 vCPU-hours."]}}